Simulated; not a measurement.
{"formula": "Y6SnGe2Se3", "space_group": "C2/m", "property": "band gap", "method": {"name": "HSE06, without phonons or spin–orbit coupling, but for the values that name the coupling", "program": "dft", "known_error": "In our tests HSE06 closed several narrow gaps, of up to 0.3 eV, and an optical one of 0.75 eV. A zero can also be false where the real crystal has a lower symmetry."}, "notes": ["The calculation keeps the crystal's symmetry, so it could miss a gap that needs orbitals or charges to order, or atoms to pair."], "structure": {"cell": {"a": 18.194, "b": 4.141, "c": 8.372, "beta": 103.53}, "sites": [["Y", "4i", 0.1692, 0, 0.0967], ["Y", "4i", 0.1712, 0, 0.5755], ["Y", "4i", 0.496, 0, 0.742], ["Sn", "2a", 0, 0, 0], ["Ge", "4i", 0.3331, 0, 0.6654], ["Se", "2c", 0, 0, 0.5], ["Se", "4i", 0.3339, 0, 0.1676]], "relaxed_in": "r²SCAN+rVV10", "starting_structure": "a calculated one from the Alexandria database"}, "values": {"band_gap_eV": 0.0, "band_gap_with_spin_orbit_eV": 0.0}, "ground_state": {"method": "r²SCAN+rVV10", "program": "dft", "energy_above_hull_meV_per_atom": 46, "band_gap_eV": 0.0, "band_gap_with_spin_orbit_eV": 0.0, "magnetic_order": "none"}, "notes_on_the_results": {"notes": ["When HSE06 is made self-consistent with spin–orbit coupling, there is still no gap."]}, "run_times": {"this_property": ["HSE06 single point with band energies (12 atoms, 80 k-points, bands at 10 k-points): 32 s on 32 vCPUs (AMD EPYC).", "r²SCAN+SOC single point with band energies (12 atoms, 96 k-points, with a search for the band edges over many further k-points): 42 s on 16 vCPUs (AMD EPYC).", "HSE06+SOC single point with band energies (12 atoms, 80 k-points, bands at 2 k-points): 8.5 min on 16 vCPUs (AMD EPYC).", "r²SCAN single point (12 atoms, 36 k-points): 11 s on 4 vCPUs (AMD EPYC).", "r²SCAN single point (12 atoms, 288 k-points): 18 s on 16 vCPUs (AMD EPYC).", "r²SCAN single point with band energies (12 atoms, 160 k-points, bands at 225 k-points): 17 s on 16 vCPUs (AMD EPYC).", "Together these used 2.9 vCPU-hours."]}}